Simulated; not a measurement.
{"formula": "CsTe2O6", "space_group": "Fd-3m", "property": "relaxed structure and formation energy", "method": {"name": "r²SCAN", "program": "our DFT code", "known_error": "On oxides and halides in our tests, it missed measured formation enthalpies by 0.07 eV per atom and volumes by 1% on average. Its competing phases and elements may have used any of our builds. Put on one zero, their energies agreed within 0.13 meV per atom in nine of ten, but about one magnetic run in fifty ended in another state."}, "notes": ["A learned potential took the relaxation's first steps, and DFT finished it. No distortion of lower symmetry was looked for, except any that an order of spins or orbitals brings, so the crystal may be unstable against one.", "The values with spin–orbit coupling rest on a further run, with no atom moved. All the others leave it out. In our tests on six compounds, our DFT code and VASP differed by 0.01 eV per atom on average in the coupling's effect on the formation energy.", "The hull is built from a list of measured and predicted phases of these elements, in the same method. Most of those were relaxed by a learned potential and then loosely by DFT, which in a few left the potential's cell as it was.", "The states at the Fermi level are averaged over about 0.1 eV.", "The formation energy is relative to bcc Cs, trigonal Te and O₂ molecules.", "A real form can lie above another if it is made at high pressure or temperature. DFT can also misrank two forms, as r²SCAN puts rutile above anatase, and hcp Co above bcc."], "caution": "Some of these results are doubtful; see the notes after them.", "structure": {"origin_choice": 2, "cell": {"a": 10.445}, "sites": [["Cs", "8a", 0.125, 0.125, 0.125], ["Te", "16d", 0.5, 0.5, 0.5], ["O", "48f", 0.4332, 0.125, 0.125]], "relaxed_in": "r²SCAN", "before_relaxation": {"source": "a calculated one from the Materials Project", "space_group": "Fd-3m", "origin_choice": 2, "cell": {"a": 10.428}, "sites": [["Cs", "8a", 0.125, 0.125, 0.125], ["Te", "16d", 0.5, 0.5, 0.5], ["O", "48f", 0.4333, 0.125, 0.125]]}}, "values": {"formation_energy_eV_per_atom": -1.281, "energy_above_hull_meV_per_atom": 9, "cohesive_energy_eV_per_atom": 3.75, "band_gap_eV": 0.0, "states_at_fermi_level_per_eV_per_atom": 0.03, "unenhanced_sommerfeld_coefficient_mJ_per_K2_per_mol_of_atoms": 0.08, "density_g_per_cm3": 5.64, "volume_Å3_per_atom": 15.83, "magnetic_order": "none", "formation_energy_with_spin_orbit_eV_per_atom": -1.264, "band_gap_with_spin_orbit_eV": 0.0, "states_at_fermi_level_with_spin_orbit_per_eV_per_atom": 0.03, "dimensions_of_bonding": 3, "is_polar": false, "nearest_neighbours_Å": {"Te–O": 1.97, "Cs–O": 3.22}, "neighbours": {"Cs": "18 O (6 at 3.22 and 12 at 3.74 Å)", "Te": "6 O at 1.97 Å [TeO₆ octahedron]", "O": "2 Te at 1.97 Å (139° apart) and 3 Cs (1 at 3.22 and 2 at 3.74 Å)"}, "lowest_mixture_of_other_formulas": [{"formula": "Te2O5", "space_group": "P2_1", "share_of_atoms": 0.389, "formation_energy_eV_per_atom": -1.001, "structure_is_from": "the Materials Project"}, {"formula": "Cs2TeO4", "space_group": "Pnma", "share_of_atoms": 0.389, "formation_energy_eV_per_atom": -1.53, "structure_is_from": "the Materials Project"}, {"formula": "TeO3", "space_group": "R-3c", "share_of_atoms": 0.222, "formation_energy_eV_per_atom": -0.932, "structure_is_from": "the Materials Project"}], "energy_above_that_mixture_meV_per_atom": -89}, "measured": ["Measured at 298 K, in space group R-3m: a = 7.279 Å and c = 18.300 Å (Siritanon et al., Inorganic Chemistry, 2011; COD 4326104). The relaxed volume is 1.8% larger. The relaxed crystal is more symmetric than the measured one: its cell's shape differs by strains of up to 1.7%, and its atoms are displaced by up to 0.15 Å.", "Measured on CsTe2O6 (R-3m): band gap 1.36 eV (powder, diffuse reflectance).", "Measured: volume 15.27 Å³/atom (233 K, diffraction)."], "notes_on_the_results": {"notes": ["Through its 6 O, Te shares corners with 6 Te (Te–O–Te 139°). That count leaves out Cs.", "The crystal lies 9 meV per atom above another structure of this formula, a measured one (COD 4326104) in space group R-3m. That structure has a formation energy of −1.290 eV per atom and 15.8 Å³ per atom, and is listed with 18 atoms in its primitive cell. On its own mesh of k-points, that structure's gap is 1.2 eV in r²SCAN.", "The relaxed crystal is itself among the listed phases, one from the Materials Project, and the Materials Project or the COD lists a sample in its space group.", "No moments survive from a start with parallel spins.", "It has no gap, as the valence and conduction bands overlap, by at least 0.36 eV.", "With spin–orbit coupling it has no gap, as the valence and conduction bands overlap by at least 0.33 eV. Without it there is none, as they overlap by at least 0.36 eV. The two overlaps come from different k-points, so a change in them needn't all be the coupling's.", "Its bands, in r²SCAN, touch or overlap only slightly, and that functional can close a real gap."]}, "run_times": {"relaxation_and_ground_state": ["The learned potential PET-MAD, first guess at the structure, which DFT may not use (18 atoms): 12 s on 4 vCPUs (AMD EPYC).", "Our DFT code, r²SCAN single point, 4 runs (18 atoms): from 6 s (4×4×4 k-mesh, light settings) to 10 s (4×4×4 k-mesh, spin-polarised, light settings) on 4 vCPUs (AMD EPYC), summing to 34 s.", "Our DFT code, r²SCAN relaxation (18 atoms, 4×4×4 k-mesh, 4 steps): 13 s on 4 vCPUs (AMD EPYC).", "Our DFT code, r²SCAN relaxation (18 atoms, 5×5×5 k-mesh, 3 steps): 7 s on 16 vCPUs (AMD EPYC).", "Our DFT code, r²SCAN single point with band energies, 2 runs (18 atoms, 5×5×5 k-mesh): 10 s (bands at 13 k-points) and 13 s (bands at 33 k-points) on 4 vCPUs (AMD EPYC).", "Our DFT code, r²SCAN single point with band energies (18 atoms, 5×5×5 k-mesh, bands at 109 k-points): 10 s on 16 vCPUs (AMD EPYC).", "Our DFT code, r²SCAN single point with density of states (18 atoms, 4×4×4 k-mesh, 8×8×8 k-mesh for the density of states): 14 s on 4 vCPUs (AMD EPYC).", "Our DFT code, r²SCAN+SOC single point with density of states (18 atoms, 4×4×4 k-mesh, 8×8×8 k-mesh for the density of states): 16 s on 16 vCPUs (AMD EPYC).", "Our DFT code, r²SCAN+SOC single point with band energies (18 atoms, 4×4×4 k-mesh, bands at 8 k-points): 7 s on 16 vCPUs (AMD EPYC).", "Together these used 17 vCPU-minutes."]}}